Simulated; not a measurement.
{"formula": "Bi2Mo3O12", "space_group": "P2_1/c", "property": "relaxed structure and ground state", "method": {"name": "optB86b-vdW", "program": "VASP 6.6.1", "in_general": "The crystal is relaxed with density functional theory in VASP, a plane-wave PAW code, using optB86b-vdW, a nonlocal van der Waals functional, with spin. DFT starts from a learned potential's guess (PET-MAD or PET-OMat) where that lies near the starting structure, and from the starting structure too where the guess goes far. A few collinear magnetic orders are tried wherever a moment survives, and the relaxation keeps the starting symmetry unless such an order lowers it. All this is at 0 K, for perfectly ordered crystals, without zero-point energy, spin–orbit coupling or a Hubbard U. VASP gives the energies, forces and stresses, and our own optimiser moves the atoms and the cell, with the stress corrected for the finite cutoff.", "caveats": ["Spin–orbit coupling, which is left out, may narrow this gap. In our tests on 266 insulators with bismuth, pooled over methods from PBE and r²SCAN to hybrids and G₀W₀, it took 0.45 eV off the gap in the median, and up to 1.7."]}, "structure": {"cell": {"a": 7.731, "b": 11.433, "c": 11.862, "beta": 114.79}, "sites": [["Bi", "4e", 0.0938, 0.1294, 0.4242], ["Bi", "4e", 0.2622, 0.6324, 0.7613], ["Mo", "4e", 0.0463, 0.6145, 0.4191], ["Mo", "4e", 0.2597, 0.132, 0.7963], ["Mo", "4e", 0.4241, 0.6506, 0.1079], ["O", "4e", 0.0459, 0.2074, 0.7997], ["O", "4e", 0.0595, 0.0511, 0.2392], ["O", "4e", 0.1283, 0.211, 0.0784], ["O", "4e", 0.1409, 0.5476, 0.5765], ["O", "4e", 0.1507, 0.0574, 0.6524], ["O", "4e", 0.2206, 0.6953, 0.1482], ["O", "4e", 0.2337, 0.7075, 0.4308], ["O", "4e", 0.2974, 0.5578, 0.9778], ["O", "4e", 0.3109, 0.0266, 0.9079], ["O", "4e", 0.3787, 0.2096, 0.4304], ["O", "4e", 0.455, 0.0497, 0.2776], ["O", "4e", 0.4838, 0.1878, 0.7899]], "relaxed_in": "optB86b-vdW", "starting_structure": "a calculated one from the Materials Project", "before_relaxation": {"space_group": "P2_1/c", "cell": {"a": 7.695, "b": 11.408, "c": 11.848, "beta": 114.31}, "sites": [["Bi", "4e", 0.093, 0.1293, 0.4224], ["Bi", "4e", 0.2611, 0.6328, 0.7582], ["Mo", "4e", 0.0477, 0.6154, 0.4189], ["Mo", "4e", 0.2594, 0.1318, 0.7952], ["Mo", "4e", 0.4239, 0.6484, 0.1069], ["O", "4e", 0.0471, 0.2075, 0.8012], ["O", "4e", 0.059, 0.0517, 0.2384], ["O", "4e", 0.1244, 0.2119, 0.0769], ["O", "4e", 0.1421, 0.5485, 0.5752], ["O", "4e", 0.1526, 0.0575, 0.6535], ["O", "4e", 0.22, 0.6961, 0.1464], ["O", "4e", 0.2328, 0.7074, 0.4279], ["O", "4e", 0.297, 0.5578, 0.9777], ["O", "4e", 0.3105, 0.0272, 0.9056], ["O", "4e", 0.3785, 0.2068, 0.4307], ["O", "4e", 0.4579, 0.0479, 0.2802], ["O", "4e", 0.4831, 0.1889, 0.7897]]}}, "values": {"volume_Å3_per_atom": 14.0, "density_g_per_cm3": 6.26, "formation_energy_eV_per_atom": -1.911, "band_gap_eV": 2.43, "least_direct_gap_eV": 2.48, "magnetic_order": "none"}, "notes_on_the_results": {"notes": ["Relaxed Bi₂Mo₃O₁₂: space group P2_1/c, 68 atoms in the primitive cell, 14.00 Å³ per atom, 6.26 g/cm³", "Neighbours: Bi1 and Bi2 have 8 O at 2.21 to 2.80 Å. Mo1 and Mo2 have 5 O (4 at 1.71 to 1.88 and 1 at 2.33 to 2.37 Å) [more O from 2.65 Å]. Mo3 has 5 O (4 at 1.73 to 1.90 and 1 at 2.16 Å) [distorted MoO₅ square pyramid; 1 more O at 2.57 Å]. O1, O6 and O8 have 1 Mo at 1.79 to 1.90 Å and 2 Bi at 2.31 to 2.61 Å. O2 has 1 Mo at 1.85 Å and 2 Bi at 2.28 and 2.57 Å. O3, O7 and O11 have 1 Mo at 1.73 to 1.75 Å and 1 Bi at 2.52 to 2.80 Å (Mo–O–Bi 128 to 136°). O4, O10 and O12 have 2 Mo (1 at 1.86 to 1.89 and 1 at 2.16 to 2.37 Å) and 1 Bi at 2.21 to 2.37 Å. O5 has 1 Mo at 1.77 Å and 2 Bi at 2.68 and 2.74 Å. O9 has 1 Mo at 1.71 Å. The shortest Mo–Mo distance is 3.33 Å, Bi–Mo 3.60 Å and Bi–Bi 3.84 Å.", "DFT ends in this structure from the starting structure. From a learned potential's guess it ends with 60 of the 68 atoms over 0.15 Å from their places here, by up to 0.52 Å for O, in a cell that is strained by up to 5%. That is 47 meV lower for all 68 atoms together.", "Formation energy: −1.911 eV per atom, from rhombohedral Bi (space group R-3m), bcc Mo (space group Im-3m) and O₂ molecules.", "Magnetism: no moments survive from a start with parallel spins.", "Band gap (optB86b-vdW): 2.43 eV, indirect, from a point near k = (0.14, 0.06, 0.38) to Γ. At their nearest, the two edges' k-points lie 0.30 Å⁻¹ apart. The least direct gap is 2.48 eV, at a point near k = (0.09, 0, 0.35). Spin–orbit coupling, which is left out, may narrow this gap. In our tests on 266 insulators with bismuth, pooled over methods from PBE and r²SCAN to hybrids and G₀W₀, it took 0.45 eV off the gap in the median, and up to 1.7. Here k is in the reciprocal axes of the conventional cell."]}, "run_times": {"this_calculation": ["The learned potential PET-MAD, first guess at the structure, which DFT may not use (68 atoms): 33 s on 4 vCPUs (AMD EPYC).", "VASP, optB86b-vdW single point, 4 runs (68 atoms): from 13 min (6 k-points, spin-polarised, light settings) to 35 min (24 k-points) on 32 vCPUs (AMD EPYC), summing to 85 min.", "The learned potential PET-OMat, finite-difference Hessian to precondition DFT's relaxation, 3 runs (68 atoms): 21 to 33 s each on 4 vCPUs (AMD EPYC), summing to 78 s.", "VASP, optB86b-vdW relaxation, 3 runs (68 atoms): from 20 min (6 k-points, 3 steps) to 38 min (6 k-points, 4 steps) on 32 vCPUs (AMD EPYC), summing to 80 min.", "VASP, optB86b-vdW single point with band energies (68 atoms, 12 k-points, bands at 86 k-points): 1.7 h on 32 vCPUs (AMD EPYC).", "Together these used 143 vCPU-hours."]}}